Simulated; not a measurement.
{"formula": "KY(TeO3)2", "space_group": "Pnma", "property": "refractive index and optical absorption", "method": {"name": "r²SCAN by independent particles, moved to HSE06's gap, without excitons, local fields, phonons or spin–orbit coupling", "program": "dft", "known_error": "In our tests on 54 crystals with direct gaps over 1.2 eV, it missed the refractive index measured below the gap by 3% on average, while Abbe numbers were about a quarter too high, and absorption near the edge was often only half the measured."}, "notes": ["Local fields, which are strong in a molecule or a molecular ion, would lower the index most along its bonds, and can halve the birefringence. If p, d or f levels of Te form a band edge, spin–orbit coupling mixes them, which can brighten a weak or forbidden transition, though not one that parity forbids, and can shrink the spread between polarisations.", "The remaining notes are on the crystal's structure and ground state.", "The gap in r²SCAN is typically 20 to 30% too narrow, by our tests."], "structure": {"cell": {"a": 13.617, "b": 6.013, "c": 8.601}, "sites": [["K", "4c", 0.1277, 0.25, 0.002], ["Y", "4c", 0.4086, 0.25, 0.7882], ["Te", "4c", 0.1975, 0.25, 0.5055], ["Te", "4c", 0.4205, 0.25, 0.2205], ["O", "4c", 0.3318, 0.25, 0.5534], ["O", "4c", 0.4791, 0.25, 0.0242], ["O", "8d", 0.0099, 0.5135, 0.8065], ["O", "8d", 0.2012, 0.0106, 0.368]], "relaxed_in": "r²SCAN", "starting_structure": "a measured one from the Crystallography Open Database"}, "values": {"refractive_index_at_long_wavelengths": 1.86, "electronic_permittivity": 3.46, "refractive_index_at_589_nm": 1.9, "refractive_index_at_589_nm_by_polarisation": {"along a": 1.85, "along b": 1.96, "along c": 1.9}, "birefringence_at_long_wavelengths": 0.095, "birefringence_at_589_nm": 0.109, "abbe_number": 28, "onset_of_direct_absorption_at_1_per_μm_eV": 4.61, "onset_above_band_gap_eV": 0.37, "onset_of_direct_absorption_at_10_per_μm_eV": 4.86, "direct_absorption_at_589_nm_per_μm": 0, "efficiency_of_an_ideal_solar_cell_0.5_μm_thick_by_direct_absorption_percent": 0.0}, "ground_state": {"method": "r²SCAN", "program": "dft", "energy_above_hull_meV_per_atom": 0, "magnetic_order": "none"}, "notes_on_the_results": {"notes": ["Every transition is moved up by 0.78 eV, which makes the least direct gap 4.23 eV, as in HSE06. That is also its band gap.", "The transition across r²SCAN's least direct gap, at Γ, is forbidden or nearly so: its Kane energy 2|p|²/m is under 0.01 eV. The first transition at that point whose mean Kane energy is 1 eV or more lies 0.66 eV higher.", "Direct absorption that is under 1 per μm, but can still matter in a thick piece, begins at the least direct gap of 4.23 eV.", "Some polarisation reaches 1 per μm at 4.52 eV, and at 4.83 eV all of them do, a spread of 0.31 eV. By axis, it is first reached at 4.83 eV along a, 4.52 eV along b and 4.78 eV along c.", "Up to 11 eV, the mean ε₂, smoothed by 0.1 eV, has peaks of 3.5 at 6.6 eV and 4.9 at 8.8 eV.", "The onsets share the error of HSE06's gap. In our tests on crystals other than halides to which it gave 4 to 6 eV, HSE06 missed 14 measured band gaps by 0.4 eV on average, nearly always too narrow, and 28 edges of absorption by as much, either way."]}, "run_times": {"this_property": ["HSE06 single point with band energies (40 atoms, 8 k-points, bands at 4 k-points): 53 s on 16 vCPUs (AMD EPYC).", "r²SCAN single point with independent-particle optics, 2 runs (40 atoms, 24 k-points): 16 s (1 k-point for the optics, 88 empty bands) and 17 min (160 empty bands, k·p interpolation between the k-points) on 16 vCPUs (AMD EPYC).", "Together these used 4.9 vCPU-hours."]}}